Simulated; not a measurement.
{"material": "amorphous SiO₂/largely crystalline HfO₂ with an oxide layer of 75% Nb and 25% Ba", "family": "dipole layers between amorphous silica and largely crystalline hafnia", "design": {"dopant": "Nb", "codopant": "Ba", "share": 25}, "added_cations_1e14_per_cm2": {"Ba": 1.81, "Nb": 5.44}, "method": "Learned potentials made this structure. NEP89 quenched the two films, and PET-MAD relaxed them, and then, with every mass set to 25 u, melted the middle of the stack at 5000 K, held it at 3200 K for 4.5 ps, cooled it to 1400 K in 9 ps and then to 100 K, and relaxed it. r²SCAN at 500 eV (PAW, Γ point, dipole correction) then relaxed it for up to 12 steps, towards 0.12 eV/Å. Atoms tagged 0 stayed where the potentials put them, and those tagged 2 moved as one body. The undoped stacks' and crystalline oxides' values were calculated beforehand in the DFT code, with the same PAW files. A threshold shift is the vacuum step of a blank, which is the same stack with a layer of HfO₂, less this stack's.", "check_against_measurements": "This method missed its check: for six elements, differences between mean shifts were 0.32 V off, where 0.25 was allowed and predicting no change gives 0.44. That supports a large change's direction, and not its size. The other quantities are unchecked. No measured shift was compared for Ba. No measured shift was compared for Nb.", "limits": "There is no silicon channel, gate metal or fixed charge, and the layer was put at the interface by hand. The potentials have no explicit long-range electrostatics. PET-MAD's energies favour large dipoles more than r²SCAN's do, so it probably exaggerates differences between layers. The slab's free faces can set its gap. The melt's height is fixed by an assumed volume for each oxide, which the added thickness mostly repeats.", "note": "This is one small glass. Its step scatters from glass to glass by 0.6 to 1.2 V, depending on the layer, so only the mean of many is a prediction. A state's shares are as the DFT code divides it among the atoms, and another division would give other shares.", "zero_of_the_shifts": "The blank only adds HfO₂ to HfO₂, which should shift nothing, yet its vacuum step lies 0.26 ± 0.05 V from that of the stack with no layer, for an unknown cause. So the zero of these shifts is unsure by about that much, and those from the blank were mostly more negative than the measured ones.", "threshold_shift_of_all_cells_V": {"mean": -0.672, "standard_error": 0.066, "cells": 127, "mean_from_the_stack_with_no_layer": -0.406}, "r2SCAN": {"vacuum_step_hafnia_less_silica_eV": -0.942, "slab_gap_eV": 2.382, "highest_filled_state_shares": {"Si": 0.03, "O": 0.96, "Hf": 0.0, "Nb": 0.0, "Ba": 0.01}, "lowest_empty_state_shares": {"Si": 0.01, "O": 0.33, "Hf": 0.02, "Nb": 0.64, "Ba": 0.0}, "threshold_shift_V": -0.752, "largest_force_left_eV_per_angstrom": 0.398, "dopants": {"Ba": {"effective_coordination_number": 4.16, "oxygen_bond_angstrom": 2.634, "share_of_its_oxygens_on_Si": 0.9, "share_of_its_oxygens_on_Hf": 0.2}, "Nb": {"effective_coordination_number": 4.46, "oxygen_bond_angstrom": 1.908, "share_of_its_oxygens_on_Si": 0.32, "share_of_its_oxygens_on_Hf": 0.48}}, "Si_O_Si_bridges": 37, "oxygens_on_one_Si": 22, "O_O_bonds": 0}, "structure_from_the_learned_potentials": {"cell_angstrom": [10.5, 10.5, 30.0], "elements": "Si O O O O O Si O O O O O Si Si O Si O O O Si O O O Si O Si Si Si O O Si Si O Si Si Si O O O Si Si O Si O O Si O O O O O Si O Si O O O O Si O Si O Si O O O O O O O O O O O O O O O Hf Hf O O O O O Hf Hf Hf Hf O O O O O O O Hf O Hf Hf O Hf O Hf Hf O O O O O Hf O O O O O O Hf O O O Hf O O Hf Hf O Hf O O Hf O Hf Hf O Hf O O O O O O Hf Hf O O Nb O Nb Nb O Ba Nb O O O O O Nb O Nb O O O O O O Ba O", "tags": "1101111100111111100001001000011101100010000010000010101010100010111001111112221212212121112122112122222122211121121221121211111222122122111222111111111111111111111111111", "positions_angstrom": [[5.375, 5.085, 12.586], [9.794, 3.688, 14.047], [5.498, 1.942, 7.931], [5.746, 8.478, 12.059], [4.644, 3.723, 11.972], [3.82, 7.361, 10.335], [2.552, 6.663, 9.614], [7.898, 8.978, 13.68], [8.62, 5.064, 6.832], [3.021, 6.167, 8.138], [0.623, 3.664, 11.755], [6.304, 5.699, 11.379], [4.948, 8.471, 10.648], [4.189, 2.549, 13.027], [1.786, 6.154, 17.329], [7.788, 1.938, 19.785], [8.196, 7.535, 11.514], [2.45, 4.68, 5.929], [6.457, 4.384, 8.16], [3.416, 8.642, 6.393], [3.221, 0.674, 7.571], [8.172, 5.794, 9.475], [1.993, 8.897, 7.188], [6.089, 3.212, 7.109], [4.987, 2.623, 14.4], [8.752, 9.887, 7.454], [2.376, 6.126, 6.623], [6.188, 8.374, 7.943], [5.011, 3.895, 6.106], [3.523, 1.702, 10.006], [9.728, 5.26, 13.523], [3.521, 0.59, 11.2], [9.232, 0.253, 6.154], [7.882, 6.008, 11.084], [8.204, 6.812, 15.857], [0.744, 7.982, 7.715], [3.233, 3.182, 7.924], [9.786, 8.64, 7.626], [1.2, 7.635, 9.282], [7.53, 5.58, 7.948], [8.826, 3.444, 6.733], [0.48, 1.343, 7.772], [0.002, 1.269, 6.212], [3.533, 9.895, 5.362], [2.127, 5.5, 10.601], [3.462, 3.5, 6.325], [7.404, 2.807, 6.261], [4.726, 8.61, 7.326], [8.807, 0.345, 8.773], [3.287, 2.171, 5.418], [7.926, 10.074, 11.319], [3.953, 1.818, 8.473], [6.382, 4.684, 13.773], [2.821, 0.724, 5.965], [0.759, 5.796, 13.343], [9.991, 2.781, 5.805], [4.533, 1.133, 12.326], [9.069, 2.975, 8.275], [7.374, 8.871, 12.171], [6.768, 6.92, 7.525], [9.789, 1.638, 8.832], [0.836, 6.633, 6.785], [4.474, 3.746, 17.49], [7.237, 9.408, 7.28], [4.094, 9.813, 10.448], [10.09, 1.713, 10.387], [0.909, 9.7, 14.564], [3.229, 7.18, 5.712], [1.272, 0.677, 5.451], [8.924, 5.131, 12.041], [3.983, 5.845, 13.037], [6.115, 8.43, 9.531], [8.873, 5.438, 20.962], [8.88, 7.12, 19.013], [8.785, 1.964, 21.111], [10.076, 5.476, 24.589], [2.019, 5.481, 24.628], [7.587, 3.733, 22.82], [2.195, 4.782, 12.42], [0.871, 0.226, 24.209], [7.813, 2.613, 12.561], [10.114, 3.725, 22.631], [2.02, 8.975, 24.628], [5.213, 9.767, 16.092], [4.821, 5.487, 24.57], [10.293, 0.302, 20.326], [3.452, 8.98, 23.093], [10.058, 3.653, 20.474], [0.071, 9.54, 16.503], [6.803, 7.572, 15.563], [4.822, 1.987, 24.571], [1.41, 7.484, 19.827], [10.113, 7.227, 22.632], [4.862, 7.232, 22.611], [0.743, 5.159, 19.935], [2.606, 2.832, 13.207], [8.704, 5.483, 23.116], [3.618, 5.527, 20.917], [8.704, 1.983, 23.115], [0.872, 7.228, 24.21], [7.589, 7.235, 22.82], [6.112, 0.235, 24.203], [4.821, 8.985, 24.567], [7.29, 9.64, 15.492], [0.873, 3.727, 24.21], [2.333, 0.227, 22.81], [4.861, 3.73, 22.615], [1.629, 10.249, 20.495], [10.252, 3.285, 17.31], [6.131, 5.39, 20.601], [6.114, 3.734, 24.203], [4.309, 2.135, 17.147], [9.276, 8.091, 16.151], [7.261, 5.485, 24.633], [3.819, 2.036, 20.971], [2.336, 3.73, 22.813], [10.076, 8.984, 24.587], [7.741, 8.873, 19.167], [4.318, 4.723, 16.295], [2.023, 1.977, 24.628], [3.752, 8.951, 20.928], [6.114, 7.235, 24.2], [6.22, 1.878, 20.135], [8.399, 0.564, 19.208], [5.04, 7.267, 20.43], [7.463, 5.469, 18.941], [7.43, 9.567, 17.445], [3.453, 1.98, 23.096], [7.264, 1.986, 24.638], [7.585, 0.237, 22.821], [4.777, 3.852, 20.416], [7.261, 8.986, 24.634], [3.452, 5.482, 23.095], [2.329, 9.144, 19.107], [2.333, 7.23, 22.808], [8.703, 8.986, 23.114], [9.168, 8.938, 20.888], [0.158, 9.623, 18.522], [2.26, 9.658, 17.001], [4.86, 0.233, 22.614], [10.081, 1.977, 24.584], [10.112, 0.224, 22.629], [10.112, 7.052, 20.529], [4.823, 0.28, 20.511], [8.887, 6.121, 14.554], [4.008, 10.409, 18.691], [2.329, 5.833, 18.941], [6.23, 9.257, 20.448], [3.885, 0.324, 16.682], [6.89, 2.741, 14.247], [5.779, 4.03, 18.477], [4.271, 6.978, 15.564], [9.692, 2.586, 12.095], [3.249, 0.544, 14.873], [10.292, 1.159, 13.034], [3.693, 7.289, 18.857], [7.875, 3.08, 15.782], [2.125, 0.285, 11.973], [9.762, 2.511, 15.868], [6.403, 7.239, 18.921], [1.639, 0.766, 13.935], [3.37, 4.082, 18.757], [6.919, 0.907, 14.599], [9.359, 0.556, 16.11], [1.029, 1.921, 15.275], [0.532, 2.102, 19.919], [8.303, 3.422, 19.254], [10.248, 9.45, 11.273], [7.962, 5.718, 17.02]]}, "structure_after_r2SCAN": {"cell_angstrom": [10.5, 10.5, 30.0], "elements": "Si O O O O O Si O O O O O Si Si O Si O O O Si O O O Si O Si Si Si O O Si Si O Si Si Si O O O Si Si O Si O O Si O O O O O Si O Si O O O O Si O Si O Si O O O O O O O O O O O O O O O Hf Hf O O O O O Hf Hf Hf Hf O O O O O O O Hf O Hf Hf O Hf O Hf Hf O O O O O Hf O O O O O O Hf O O O Hf O O Hf Hf O Hf O O Hf O Hf Hf O Hf O O O O O O Hf Hf O O Nb O Nb Nb O Ba Nb O O O O O Nb O Nb O O O O O O Ba O", "tags": "1101111100111111100001001000011101100010000010000010101010100010111001111112221212212121112122112122222122211121121221121211111222122122111222111111111111111111111111111", "positions_angstrom": [[5.646, 5.047, 12.525], [9.533, 3.89, 14.007], [5.498, 1.942, 7.931], [5.718, 8.59, 11.988], [5.253, 3.583, 11.903], [3.818, 7.332, 10.326], [2.541, 6.631, 9.618], [7.669, 9.064, 13.648], [8.62, 5.064, 6.832], [3.021, 6.167, 8.138], [0.822, 3.492, 12.011], [6.469, 5.809, 11.347], [4.88, 8.508, 10.614], [4.689, 2.493, 12.965], [2.354, 6.559, 17.306], [8.302, 2.279, 19.776], [8.206, 7.756, 11.369], [2.45, 4.68, 5.929], [6.457, 4.384, 8.16], [3.416, 8.642, 6.393], [3.221, 0.674, 7.571], [8.25, 5.871, 9.416], [1.993, 8.897, 7.188], [6.089, 3.212, 7.109], [5.551, 2.48, 14.314], [8.752, 9.887, 7.454], [2.376, 6.126, 6.623], [6.188, 8.374, 7.943], [5.011, 3.895, 6.106], [3.611, 1.736, 10.027], [9.804, 5.435, 13.482], [3.58, 0.639, 11.227], [9.232, 0.253, 6.154], [8.01, 6.187, 11.013], [8.628, 7.136, 15.898], [0.744, 7.982, 7.715], [3.233, 3.182, 7.924], [9.786, 8.64, 7.626], [1.198, 7.616, 9.284], [7.53, 5.58, 7.948], [8.826, 3.444, 6.733], [0.48, 1.343, 7.772], [0.002, 1.269, 6.212], [3.533, 9.895, 5.362], [2.135, 5.473, 10.63], [3.462, 3.5, 6.325], [7.404, 2.807, 6.261], [4.726, 8.61, 7.326], [8.807, 0.345, 8.773], [3.287, 2.171, 5.418], [7.985, 10.271, 11.355], [3.953, 1.818, 8.473], [6.625, 4.854, 13.795], [2.821, 0.724, 5.965], [0.908, 5.761, 13.403], [9.991, 2.781, 5.805], [4.728, 1.018, 12.296], [9.069, 2.975, 8.275], [7.34, 9.035, 12.092], [6.768, 6.92, 7.525], [9.789, 1.638, 8.832], [0.836, 6.633, 6.785], [5.02, 4.051, 17.498], [7.237, 9.408, 7.28], [3.915, 9.782, 10.464], [10.182, 1.74, 10.364], [1.282, 10.128, 14.707], [3.229, 7.18, 5.712], [1.272, 0.677, 5.451], [9.135, 5.436, 11.955], [4.181, 5.691, 12.904], [6.067, 8.513, 9.517], [9.392, 5.809, 20.915], [9.393, 7.517, 18.984], [9.294, 2.325, 21.1], [10.604, 5.834, 24.571], [2.547, 5.84, 24.61], [8.115, 4.092, 22.802], [2.322, 4.764, 12.461], [1.399, 0.585, 24.191], [7.94, 2.749, 12.473], [10.642, 4.084, 22.614], [2.548, 9.334, 24.61], [5.452, 10.11, 15.844], [5.349, 5.846, 24.552], [10.801, 0.636, 20.355], [3.98, 9.339, 23.076], [10.581, 4.005, 20.436], [0.524, 9.857, 16.638], [7.146, 7.78, 15.803], [5.35, 2.346, 24.554], [1.978, 7.785, 19.913], [10.641, 7.586, 22.614], [5.39, 7.591, 22.594], [1.236, 5.506, 19.855], [3.118, 2.909, 13.145], [9.232, 5.842, 23.098], [4.128, 5.862, 20.898], [9.232, 2.342, 23.098], [1.4, 7.587, 24.193], [8.117, 7.594, 22.803], [6.64, 0.594, 24.186], [5.349, 9.344, 24.55], [7.446, 9.859, 15.487], [1.401, 4.086, 24.193], [2.861, 0.586, 22.792], [5.389, 4.089, 22.598], [2.163, 10.663, 20.451], [10.779, 3.916, 17.263], [6.648, 5.754, 20.61], [6.642, 4.093, 24.185], [4.877, 2.429, 17.205], [9.609, 8.501, 16.09], [7.789, 5.844, 24.615], [4.335, 2.399, 20.95], [2.864, 4.089, 22.796], [10.604, 9.342, 24.57], [8.231, 9.263, 19.119], [4.857, 4.939, 16.238], [2.551, 2.336, 24.61], [4.256, 9.307, 20.916], [6.642, 7.594, 24.182], [6.735, 2.218, 20.129], [8.907, 0.888, 19.226], [5.569, 7.628, 20.417], [8.013, 5.842, 18.971], [7.756, 10.014, 17.421], [3.981, 2.339, 23.078], [7.792, 2.345, 24.62], [8.114, 0.596, 22.804], [5.301, 4.207, 20.412], [7.789, 9.345, 24.616], [3.98, 5.841, 23.078], [2.84, 9.446, 19.15], [2.861, 7.589, 22.791], [9.232, 9.345, 23.097], [9.643, 9.289, 20.912], [0.582, 9.793, 18.655], [2.655, 9.996, 17.091], [5.388, 0.592, 22.597], [10.609, 2.336, 24.567], [10.64, 0.582, 22.611], [10.617, 7.441, 20.495], [5.321, 0.639, 20.485], [9.129, 6.488, 14.475], [4.504, 10.715, 18.664], [2.855, 6.168, 18.925], [6.732, 9.617, 20.422], [4.247, 0.695, 16.7], [7.393, 3.024, 14.36], [6.305, 4.391, 18.481], [4.712, 7.114, 15.334], [9.763, 2.514, 12.109], [3.308, 1.166, 15.152], [10.327, 1.111, 13.091], [4.227, 7.624, 18.866], [8.147, 3.42, 16.052], [2.193, 0.509, 12.045], [10.063, 2.942, 16.049], [6.934, 7.592, 18.924], [1.808, 1.219, 13.943], [3.893, 4.424, 18.727], [7.822, 1.221, 14.75], [10.18, 1.106, 16.584], [1.094, 2.645, 14.851], [0.998, 2.441, 19.849], [8.816, 3.754, 19.233], [10.323, 9.539, 11.305], [8.597, 6.024, 17.057]]}, "run_times": ["melt and quench of 2 cells with the learned potential PET-MAD, 64 runs (169 atoms): 2,236 to 5,344 s each on 4 vCPUs (AMD EPYC, Intel Xeon).", "r²SCAN relaxation, 127 runs (169 atoms): 127 to 1,087 s each on 16 vCPUs (AMD EPYC, Intel Xeon).", "HSE06 single point, 4 runs (169 atoms): 777 to 958 s each on 16 vCPUs (Intel Xeon)."]}